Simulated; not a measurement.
{"formula": "LaCu12Be", "space_group": "Fm-3c", "property": "Bader charges", "method": {"name": "r²SCAN, with Bader's analysis of the density", "program": "our DFT code", "known_error": "In our tests on over 100 crystals, our DFT code's and VASP's mean charges of an element differed by 0.01 e in the median, and by about 0.3 e at most, in perchlorates, where our DFT code's match a calculation with all the electrons."}, "notes": ["A Bader charge is not an oxidation state: in a salt it's usually smaller, and in an alloy it also counts how the atoms share the space.", "Our own script averages the atoms' charges, and gives any maximum of the density on a bond between two like atoms of a non-metal or metalloid to those atoms.", "Electrons between the atoms, as in an electride, count as an atom's unless the density has a maximum there."], "structure": {"cell": {"a": 11.388}, "sites": [["La", "8a", 0.25, 0.25, 0.25], ["Cu", "96i", 0, 0.1145, 0.177], ["Be", "8b", 0, 0, 0]], "relaxed_in": "r²SCAN", "starting_structure": "a calculated one from the Materials Project"}, "values": {"mean_charges_e": {"La": 1.65, "Cu": -0.26, "Be": 1.44}, "mean_basin_volumes_Å3": {"La": 21.6, "Cu": 13.4, "Be": 2.7}}, "ground_state": {"method": "r²SCAN", "program": "our DFT code", "energy_above_hull_meV_per_atom": 0, "magnetic_order": "none"}, "run_times": {"this_property": ["Our DFT code, r²SCAN single point with Bader charges (28 atoms, 6×6×6 k-mesh): 78 s on 4 vCPUs (Intel Xeon)."]}}